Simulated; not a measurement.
{"formula": "SiNCl", "space_group": "Pca2_1", "property": "relaxed structure and formation energy", "method": {"name": "r²SCAN+rVV10", "program": "dft", "known_error": "On layered crystals in our tests, it missed measured formation enthalpies by 0.08 eV per atom and volumes by 1.9% on average. Its competing phases and elements may have used any of our builds. Put on one zero, their energies agreed within 0.13 meV per atom in nine of ten, but about one magnetic run in fifty ended in another state."}, "notes": ["A learned potential took the relaxation's first steps, and DFT finished it. No distortion of lower symmetry was looked for, except any that an order of spins or orbitals brings, so the crystal may be unstable against one.", "The hull is built from a list of measured and predicted phases of these elements, in the same method. Most of those were relaxed by a learned potential and then loosely by DFT, which in a few left the potential's cell as it was.", "The formation energy is relative to diamond Si, N₂ molecules and Cl₂ molecules.", "Our list of phases has no other structure of this formula, so none was compared.", "The gap in r²SCAN+rVV10 is typically 20 to 30% too narrow, by our tests."], "values": {"formation_energy_eV_per_atom": -1.423, "energy_above_hull_meV_per_atom": 0, "cohesive_energy_eV_per_atom": 5.06, "band_gap_eV": 6.06, "gap_is_direct": false, "least_direct_gap_eV": 6.14, "density_g_per_cm3": 2.47, "volume_Å3_per_atom": 17.37, "magnetic_order": "none", "dimensions_of_bonding": 2, "is_polar": true, "nearest_neighbours_Å": {"Si–N": 1.72, "Si–Cl": 2.03}, "neighbours": {"Si": "3 N (1 at 1.72 and 2 at 1.73 Å) and 1 Cl at 2.03 Å [SiN₃Cl tetrahedron]", "N": "3 Si (1 at 1.72 and 2 at 1.73 Å)", "Cl": "1 Si at 2.03 Å"}, "shortest_distances_of_other_pairs_Å": {"Si–Si": 2.96}, "lowest_mixture_of_other_formulas": [{"formula": "Si3N4", "space_group": "P6_3/m", "share_of_atoms": 0.583, "formation_energy_eV_per_atom": -1.343, "structure_is_from": "the Materials Project"}, {"formula": "SiCl4", "space_group": "P2_1/c", "share_of_atoms": 0.417, "formation_energy_eV_per_atom": -1.5, "structure_is_from": "the Materials Project"}], "energy_above_that_mixture_meV_per_atom": -15}, "structure": {"cell": {"a": 5.461, "b": 7.861, "c": 4.856}, "sites": [["Si", "4a", 0.0957, 0.0847, 0], ["N", "4a", 0.1263, 0.04, 0.3456], ["Cl", "4a", 0.007, 0.3328, 0.9377]], "relaxed_in": "r²SCAN+rVV10", "before_relaxation": {"source": "a calculated one from the Alexandria database", "space_group": "Pca2_1", "cell": {"a": 5.534, "b": 8.575, "c": 4.91}, "sites": [["Si", "4a", 0.0965, 0.0776, 0], ["N", "4a", 0.128, 0.0343, 0.3442], ["Cl", "4a", 0.0137, 0.3078, 0.9451]]}}, "notes_on_the_results": {"notes": ["Through its 3 N and 1 Cl, Si shares corners with 6 Si (Si–N–Si 118 to 123°).", "The strongest bonds, judged by their lengths, form layers, and the shortest contact between those is Cl–Cl at 3.58 Å.", "No moments survive from a start with parallel spins.", "The band gap is indirect, from Γ to the zone-boundary point k = (0, 0.5, 0). The least direct gap lies at Γ. Here k is in the reciprocal axes of the conventional cell."]}, "run_times": {"relaxation_and_ground_state": ["The learned potential PET-MAD, first guess at the structure, which DFT may not use (12 atoms): 12 s on 4 vCPUs (AMD EPYC).", "r²SCAN+rVV10 single point (12 atoms, 48 k-points, spin-polarised): 23 s on 4 vCPUs (Intel Xeon).", "r²SCAN+rVV10 relaxation (12 atoms, 48 k-points, 7 steps): 25 s on 4 vCPUs (Intel Xeon).", "r²SCAN+rVV10 relaxation (12 atoms, 180 k-points, 2 steps): 7 s on 16 vCPUs (AMD EPYC).", "r²SCAN+rVV10 single point with band energies (12 atoms, 48 k-points, bands at 92 k-points): 12 s on 16 vCPUs (Intel Xeon).", "r²SCAN+rVV10 single point with band energies (12 atoms, 48 k-points, bands at 10 k-points): 15 s on 4 vCPUs (Intel Xeon).", "Together these used 10 vCPU-minutes."]}}